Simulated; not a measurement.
{"step": "Si–H → H in one of that atom's back bonds, in a cell of charge −1", "site": "a dangling bond on Si, backed by two Si and one Ge", "place": "0.4 Å into the Si₀.₇₅Ge₀.₂₅ from interface 1, the upper (001) face of Si₀.₇₅Ge₀.₂₅ under SiO₂", "stack": "HfO₂/SiO₂ on Si₀.₇₅Ge₀.₂₅(001)", "series": ["H that leaves one passivated site, to end in a back bond (at H104, a dangling bond on Si, backed by two Si and one Ge) in a stack of HfO₂/SiO₂ on Si₀.₇₅Ge₀.₂₅(001), by the charge", "the step X–H → H in one of that atom's back bonds, in a cell of charge −1 (X is the site's own atom), at the dangling bonds in a stack of HfO₂/SiO₂ on Si₀.₇₅Ge₀.₂₅(001)"], "model": "The clean cell has 289 atoms and is 10.9 × 10.9 Å in the plane. It repeats 16 Å of Si₀.₇₅Ge₀.₂₅, 6 Å of amorphous SiO₂, 10 Å of amorphous HfO₂ and 6 Å of amorphous SiO₂, with no vacuum. The cell is a periodic stack of 16 Å of Si₀.₇₅Ge₀.₂₅(001), at Si's r²SCAN lattice in the plane, and 10 Å of amorphous HfO₂, of about 9.5 g/cm³, with 6 Å of amorphous SiO₂ between them on each side. The alloy is ordered, and its outermost plane on each face is all Si. The channel's two faces have 24 Si–O and 4 Si–H bonds, and 2 Si–Si between their own atoms. The film has just enough oxygen to close every shell. The learned potentials NEP89 and PET-MAD melted the film and cooled it over about 160 ps, with restraints that kept the faces' chosen bonds, the layers and a small dipole, and kept it from crystallising. It was chosen from several such quenches for a clean gap and a weak field in the channel, in r²SCAN, as HfO₂/SiO₂ on Si(001), whose elements were then changed. r²SCAN made and undid 12 defects in it, to let it settle, and relaxed its atoms and its period. A real interface has many local structures, and this is only one model.", "method": "Plane-wave PAW DFT in our DFT code, with waves that fade out about a cutoff of 510 eV and end at 561, the one k-point (¼, ¼, ¼) and 0.01 eV of Gaussian smearing. A model of springs sketched routes for this step, with its possible partners and the sides from which they meet. A learned potential followed those, and proposed 2 routes. The meta-GGA r²SCAN took a single point at each one's top, and relaxed the ends of each, with all atoms free in a fixed lattice. It ran a climbing-image nudged elastic band of five inner images on 2 of them, and the one with about the lowest top is given, with a preference for the named bonds and for low ends. The screened hybrid HSE06 then relaxed that route's ends and band again. The values in the double range-separated hybrid HISS are single points on HSE06's structures. A charge's periodic images are removed by this study's own solution of Komsa and Pasquarello's model for layered dielectrics. A band edge is the bulk's in the same functional, lined up by the potential in its layer. Every functional's start, top and end were solved with a search for lower electronic states. This is one step at one site of one model, and another mechanism can be lower. The energies have no vibrations, tunnelling or temperature.", "known_errors": "Against 10 measured activation energies of H₂'s reaction with dangling bonds and of the H's loss, with zero-point terms, HSE06 was 0.35 eV off on average (16% of their size). That missed our marks, but beat predicting no change between like cases. The others' mean misses were: HISS 0.36 eV (17%), r²SCAN 0.39 eV (18%). At the Si and Ge of a channel, its barriers counted from H₂ in the gas were on average 0.33 eV too low (21%), and its energies to free an H atom 0.48 eV too high (18%). Some of the measured barriers count from H₂ dissolved in the oxide, which could move that first error by 0.1 eV (6%) either way. Those are all in Si, SiGe, SiC or SiO₂, and no other material's, passivant's or step's energy was checked. This stack's HSE06 barrier for holes from amorphous HfO₂ into amorphous SiO₂, as a mean over its interfaces, is 0.54 eV (53%) under the median of 2 laboratories' measurements. In 162 cases drawn at random, a wider search from another seed found a top over 0.1 eV lower in r²SCAN for 11, by up to 1.05 eV (65% of its barrier). In 124 cases, VASP's r²SCAN barrier on the same structures differed by 0.01 eV on average (0.9%).", "notes": ["In HSE06 and r²SCAN H290 ends on Si92 alone, and not midway in a bond.", "In HSE06, HISS and r²SCAN the start has an electron in the stack's own bands, or on atoms further from the site. Its energy then may depend on this thin cell, so no barrier or reaction energy uses it."], "conventions": "The reaction energy is the end's less the start's. Each is this route's own local minimum, with the reactants or the products side by side, and their lowest form can lie well under it. Atoms keep their numbers in the clean stack, but for added ones and the site's own H, which follow those, and z runs across the layers. Each near atom is given in one periodic image, so a bond may cross the cell's edge. An IAO charge is an atom's charge in our DFT code's intrinsic atomic orbitals. This thin cell's gap is wider than the bulk's, so it can hold a carrier on atoms that it would leave in a thick layer.", "bonds_in_HSE06": {"broken": ["Si92–Si93", "Si93–H290"], "formed": ["Si92–H290"]}, "reverse_barrier_eV": {"HSE06": 0.33, "HISS": 0.37, "r²SCAN": 0.32}, "eV over the neutral passivated site alone and an electron at the conduction edge of Si₀.₇₅Ge₀.₂₅": {"top": {"HSE06": 2.1, "HISS": 2.22, "r²SCAN": 2.05}, "end": {"HSE06": 1.77, "HISS": 1.85, "r²SCAN": 1.73}}, "paths": {"HSE06": {"distance_along_it_angstrom": [0.0, 0.48, 1.11, 1.74, 2.29, 2.79, 3.27], "uncorrected_energy_eV": [0.0, 0.29, 1.47, 1.58, 1.52, 1.35, 1.24], "lengths_angstrom": {"Si92–Si93": [2.43, 2.59, 3.21, 3.54, 3.51, 3.49, 3.76], "Si92–H290": [3.24, 3.09, 2.95, 2.54, 2.08, 1.65, 1.52], "Si93–H290": [1.49, 1.49, 1.48, 1.52, 1.59, 1.87, 2.26]}}, "r²SCAN": {"distance_along_it_angstrom": [0.0, 0.49, 1.01, 1.59, 2.16, 2.68, 3.16], "uncorrected_energy_eV": [0.0, 0.32, 1.35, 1.51, 1.45, 1.27, 1.19], "lengths_angstrom": {"Si92–Si93": [2.43, 2.62, 3.16, 3.55, 3.54, 3.48, 3.71], "Si92–H290": [3.25, 3.08, 2.96, 2.6, 2.14, 1.67, 1.53], "Si93–H290": [1.49, 1.49, 1.48, 1.51, 1.59, 1.84, 2.2]}}}, "hydrogen's_vibrations_in_r²SCAN": {"moving_atoms_with_all_others_held": ["H290"], "harmonic_modes_per_cm": {"start": [591, 599, 2116], "top": ["118i", 585, 1979], "end": [624, 806, 1668]}, "zero_point_energy_to_add_eV": {"barrier": {"H": -0.046, "D": -0.033}, "reverse_barrier": {"H": -0.033, "D": -0.023}, "reaction_energy": {"H": -0.013, "D": -0.009}}}, "rates": {"about": "Estimates as (kT/h) exp(−barrier/kT), with any zero-point term above, and with no entropy or tunnelling. They are for atoms that already lie as at that end, so the supply of a reactant isn't in them. A barrier under 0.15 eV has none, nor has a path with no top between its ends, or an end that is held or that lies over a dip. The isotope ratio is from the harmonic partition functions of the modes above. An error of 0.1 eV is a factor of 18 at 125 °C, and of 6 at 400 °C.", "reverse at 125 °C": {"log10_per_second": {"HSE06": 9.2, "HISS": 8.7, "r²SCAN": 9.3}, "spread_in_decades": 0.6, "rate_over_that_with_D_for_every_moving_H": 1.4}, "reverse at 400 °C": {"log10_per_second": {"HSE06": 10.9, "HISS": 10.6, "r²SCAN": 11.0}, "spread_in_decades": 0.4, "rate_over_that_with_D_for_every_moving_H": 1.4}}, "electrons_in_HSE06": {"gap of Si₀.₇₅Ge₀.₂₅, eV": 0.91, "start": {"iao_charges": {"H290": -0.07, "Si93": 0.08, "Si92": 0.55}, "hirshfeld_spins": {"Si50": 0.02, "Si33": 0.02, "Si39": 0.02, "Si41": 0.02}}, "top": {"iao_charges": {"H290": -0.08, "Si93": -0.09, "Si92": 0.44}, "hirshfeld_spins": {"Si92": 0.28, "Si93": 0.26, "Si84": 0.07, "Si76": 0.04}, "localised orbitals over the valence edge of Si₀.₇₅Ge₀.₂₅": [{"eV": 0.21, "spin": "down", "filling": 1.0, "largest_shares": {"Si93": 0.25, "Si92": 0.14, "H290": 0.08, "Ge87": 0.05}}, {"eV": 0.89, "spin": "up", "filling": 1.0, "largest_shares": {"Si93": 0.24, "Si92": 0.22, "Si84": 0.07, "H290": 0.05}}, {"eV": 1.86, "spin": "down", "filling": 0.0, "largest_shares": {"Si92": 0.1, "Si93": 0.09, "Si84": 0.03, "Si76": 0.03}}]}, "end": {"iao_charges": {"H290": -0.12, "Si93": -0.23, "Si92": 0.66}, "hirshfeld_spins": {"Si93": 0.46}, "localised orbitals over the valence edge of Si₀.₇₅Ge₀.₂₅": [{"eV": -0.08, "spin": "down", "filling": 1.0, "largest_shares": {"Si93": 0.4, "Si82": 0.1, "Ge87": 0.08}}, {"eV": 1.0, "spin": "up", "filling": 1.0, "largest_shares": {"Si93": 0.4, "H290": 0.1}}]}}, "ends_in_HSE06": {"start": [{"atom": "H290", "bonds_angstrom": {"Si93": 1.493}}, {"atom": "Si93", "bonds_angstrom": {"H290": 1.493, "Si82": 2.359, "Ge87": 2.411, "Si92": 2.43}, "bond_angles_degrees": [105.5, 108.3, 109.0, 110.4, 111.1, 112.3]}, {"atom": "Si92", "bonds_angstrom": {"O103": 1.68, "Si83": 2.334, "Si84": 2.397, "Si93": 2.43}, "bond_angles_degrees": [103.5, 104.8, 105.1, 106.5, 111.7, 124.0]}], "end": [{"atom": "H290", "bonds_angstrom": {"Si92": 1.518}}, {"atom": "Si93", "bonds_angstrom": {"Si82": 2.353, "Ge87": 2.413}, "bond_angles_degrees": [99.6]}, {"atom": "Si92", "bonds_angstrom": {"H290": 1.518, "O103": 1.67, "Si83": 2.325, "Si84": 2.388}, "bond_angles_degrees": [100.8, 104.8, 105.3, 107.0, 108.4, 129.2]}]}, "near_atoms_in_HSE06_angstrom": {"start": {"H290": [0.43, 0.52, 0.26], "Si93": [0.19, 0.09, -1.15], "Si92": [-1.6, -1.55, -1.19], "O103": [-2.37, -1.66, 0.29], "Si82": [-0.57, 1.9, -2.46], "Ge87": [2.18, -0.8, -2.18], "O214": [-2.9, -0.05, 2.31], "O98": [-3.29, 1.94, -0.79], "Si275": [-3.58, -0.95, 1.13], "Si90": [-2.22, 3.06, -1.31], "O120": [-2.19, 2.48, 2.24], "O201": [1.8, -0.25, 3.63], "Si84": [-0.62, -3.41, -2.34], "Si83": [-3.22, -0.73, -2.66], "O99": [2.21, -3.57, -0.63], "O289": [2.65, 2.05, 2.59], "Ge79": [0.83, -2.14, -3.78], "Ge74": [-1.9, 0.68, -4.03], "O105": [3.3, 2.78, 0.13], "Si89": [-4.31, 0.74, -1.24], "O100": [-4.55, -0.07, 0.17], "Si95": [0.99, -4.57, -1.09], "Si77": [0.8, 3.3, -3.78], "H102": [-4.09, -4.51, -0.19]}, "top, those over 0.1 Å from the start": {"H290": [0.0, 0.0, 0.0], "Si93": [0.91, 0.84, -0.88], "Si92": [-1.64, -1.61, -1.09], "O103": [-2.52, -1.79, 0.34], "O105": [3.42, 2.81, 0.18]}, "end, those over 0.1 Å from the start": {"H290": [-0.66, -0.82, -0.8], "Si93": [0.88, 0.84, -0.71], "Si92": [-1.8, -1.77, -1.11], "O103": [-2.65, -1.9, 0.33], "Si82": [-0.42, 1.9, -2.36], "Ge87": [2.18, -0.64, -2.11], "Si275": [-3.68, -0.97, 1.17], "Ge79": [0.82, -2.06, -3.67], "Ge74": [-1.82, 0.69, -3.91], "O105": [3.41, 2.81, 0.17]}}, "other_routes_in_r²SCAN": ["Its top lies 0.08 eV over the given one's."], "run_times": ["r²SCAN relaxation in our DFT code (289 atoms): 197 s on 16 vCPUs (AMD EPYC).", "r²SCAN single point with a search for lower states in our DFT code (289 atoms): 242 s on 32 vCPUs (AMD EPYC).", "sketches of the reaction's routes from a model of springs: 3 s on 2 vCPUs (AMD EPYC).", "searches for saddles and their ends with a learned potential, and not DFT (289 atoms): 9 s on one shared H100.", "r²SCAN single point in our DFT code, 2 runs (289 atoms): 255 to 615 s each on 32 vCPUs (AMD EPYC, Intel Xeon).", "r²SCAN relaxation of a reaction's end in our DFT code, 4 runs (289 atoms): 230 to 348 s each on 32 vCPUs (AMD EPYC, AMD EPYC 9755, Intel Xeon).", "r²SCAN elastic band in our DFT code, 2 runs (289 atoms): 6,568 to 10,920 s each on 32 vCPUs (Intel Xeon).", "r²SCAN single point with a search for lower states in our DFT code, 3 runs (289 atoms): 20 to 36 s each on one H100.", "HSE06 relaxation in our DFT code (289 atoms): 642 s on 32 vCPUs (AMD EPYC).", "HSE06 single point with a search for lower states in our DFT code (289 atoms): 87 s on one H200.", "HSE06 relaxation of a reaction's end in our DFT code, 2 runs (289 atoms): 49 to 84 s each on one H100.", "HSE06 elastic band in our DFT code (289 atoms): 533 s on one H100.", "HSE06 single point with a search for lower states in our DFT code, 3 runs (289 atoms): 71 to 102 s each on one H100.", "HISS single point with a search for lower states in our DFT code, 4 runs (289 atoms): 89 to 129 s each on one H100.", "r²SCAN displacements of hydrogen in our DFT code, 3 runs (289 atoms): 410 to 631 s each on 32 vCPUs (AMD EPYC, Intel Xeon)."]}